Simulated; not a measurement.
{"formula": "K3NaZn2Sn2", "space_group": "Pm", "property": "spin–orbit splittings at the band edges", "method": {"name": "r²SCAN with spin–orbit coupling", "program": "dft", "known_error": "In our tests on 11 semiconductors with no atom heavier than tellurium, r²SCAN's split-off energies were typically 5% under the measured ones (in Carrier and Wei, arXiv:cond-mat/0403409), while its gaps are usually too narrow, and its spin splittings have had only one test against measurement (Sakano et al., arXiv:1205.3005)."}, "notes": ["The bands, and so the gap, were made self-consistent with spin–orbit coupling, with no atom moved.", "Coordinates of k are in the reciprocal axes of the conventional cell."], "caution": "The crystal's structure or ground state is in some doubt; see the notes after the results.", "values": {"r²SCAN_gap_without_the_coupling_eV": 0.31, "r²SCAN_gap_with_the_coupling_eV": 0.31, "valence_top_at": "zone-boundary point k = (0.5, 0, −0.5)", "conduction_bottom_at": "near k = (0.08, 0, 0.08)", "valence_spin_splitting_meV": 0, "valence_spin_splitting_coefficient_α_eV_Å": "under 0.05", "conduction_spin_splitting_meV": 12}, "structure": {"cell": {"a": 6.477, "b": 6.103, "c": 6.967, "beta": 104.71}, "sites": [["K", "1a", 0, 0, 0], ["K", "1a", 0.3664, 0, 0.6759], ["K", "1b", 0.0906, 0.5, 0.3643], ["Na", "1b", 0.7366, 0.5, 0.6912], ["Zn", "2c", 0.5476, 0.2452, 0.1957], ["Sn", "1a", 0.8012, 0, 0.454], ["Sn", "1b", 0.325, 0.5, 0.9241]], "relaxed_in": "r²SCAN", "starting_structure": "a calculated one from the Open Quantum Materials Database"}, "ground_state": {"method": "r²SCAN", "program": "dft", "energy_above_hull_meV_per_atom": 21, "magnetic_order": "none"}, "notes_on_the_results": {"notes": ["Without the coupling, neither edge is a threefold level that lies clear of the other bands, so no split-off energy is given.", "Spins at the valence edge: the band's two branches lie within 1 meV of each other. Near the zone-boundary point k = (0.5, 0, −0.5) they have no splitting that is linear in k, or one with a coefficient under 0.05 eV Å. The fit gives about 0.031, which is too small to be resolved here.", "Spins at the conduction edge: the band's two branches lie 12 meV apart. The edge lies 0.128 Å⁻¹ from Γ, where time reversal makes them meet, and 55 meV lower than the band there. That is more than the splitting, so the edge has been moved by something else, and no linear coefficient describes it. Close to Γ the band's branches part by 2αk, with α of 0.10 eV Å roughly across [0 0 1] and next to nothing along it, which doesn't count as the edge's.", "The remaining notes are on the crystal's structure and ground state.", "In r²SCAN, a gap as narrow as this crystal's is often half the real one, or less."]}, "run_times": {"this_property": ["r²SCAN+SOC single point with band energies (8 atoms, 60 k-points, with a search for the band edges over many further k-points): 46 s on 16 vCPUs (Intel Xeon)."]}}